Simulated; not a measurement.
{"formula": "C7H9ClN4O2", "space_group": "P-1", "property": "band gap", "method": {"name": "HSE06, without phonons or spin–orbit coupling, but for the values that name the coupling", "program": "dft", "known_error": ""}, "notes": ["Coordinates of k are in the reciprocal axes of the conventional cell."], "structure": {"cell": {"a": 5.806, "b": 7.671, "c": 10.325, "alpha": 97.06, "beta": 107.61, "gamma": 97.24}, "sites": [["C", "2i", 0.0331, 0.2315, 0.1894], ["C", "2i", 0.2103, 0.6459, 0.4571], ["C", "2i", 0.3168, 0.7356, 0.373], ["C", "2i", 0.4033, 0.3734, 0.143], ["C", "2i", 0.4272, 0.2934, 0.3685], ["C", "2i", 0.4329, 0.1903, 0.5675], ["C", "2i", 0.4245, 0.2169, 0.044], ["H", "2i", 0.0445, 0.7302, 0.9105], ["H", "2i", 0.06, 0.7191, 0.7401], ["H", "2i", 0.0088, 0.0864, 0.1771], ["H", "2i", 0.0172, 0.586, 0.4154], ["H", "2i", 0.2434, 0.1398, 0.9858], ["H", "2i", 0.2831, 0.4563, 0.086], ["H", "2i", 0.4184, 0.5452, 0.8006], ["H", "2i", 0.4644, 0.8712, 0.8999], ["H", "2i", 0.4923, 0.7359, 0.0296], ["O", "2i", 0.0209, 0.375, 0.8141], ["O", "2i", 0.2288, 0.8528, 0.1727], ["N", "2i", 0.1672, 0.7387, 0.2358], ["N", "2i", 0.2928, 0.309, 0.242], ["N", "2i", 0.3083, 0.2051, 0.4424], ["N", "2i", 0.3309, 0.6315, 0.5839], ["Cl", "2i", 0.2667, 0.0804, 0.6553]], "relaxed_in": "r²SCAN+rVV10", "starting_structure": "a measured one from the Crystallography Open Database"}, "values": {"band_gap_eV": 3.09, "gap_type": "direct", "valence_top_at": "zone-boundary point k = (0, 0.5, −0.5)", "conduction_bottom_at": "zone-boundary point k = (0, 0.5, −0.5)", "least_direct_gap_eV": 3.09, "band_gap_with_spin_orbit_eV": 3.09}, "ground_state": {"method": "r²SCAN+rVV10", "program": "dft", "energy_above_hull_meV_per_atom": 391, "band_gap_eV": 2.29, "magnetic_order": "none"}, "notes_on_the_results": {"notes": ["The conduction bands are as low at a point near k = (−0.03, 0.29, 0.45), to within 0.01 eV.", "Spin–orbit coupling doesn't change the gap in r²SCAN on this structure, and so is taken not to change HSE06's.", "The remaining notes are on the crystal's structure and ground state.", "Its volume ends 6% smaller than in the measured structure from which it began. The calculation leaves out thermal and zero-point expansion."]}, "run_times": {"this_property": ["HSE06 single point with band energies (46 atoms, 24 k-points, bands at 7 k-points): 38 s on 32 vCPUs (Intel Xeon).", "r²SCAN single point, 2 runs (46 atoms): 7 s (24 k-points) and 12 s (96 k-points) on 16 vCPUs (AMD EPYC).", "r²SCAN single point with band energies, 3 runs (46 atoms, 24 k-points): from 8 s (bands at 15 k-points) to 16 s (bands at 118 k-points) on 16 vCPUs (AMD EPYC), summing to 35 s.", "r²SCAN+SOC single point with band energies (46 atoms, 24 k-points, with a search for the band edges over many further k-points): 20 s on 16 vCPUs (AMD EPYC).", "Together these used 40 vCPU-minutes.", "Of these, the runs added for a study of the band edges with spin–orbit coupling (methods run: r²SCAN, r²SCAN+SOC) used 20 vCPU-minutes.", "A calculation may also rest on runs that weren't added for it."]}}